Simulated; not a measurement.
{"formula": "V3O2(BO3)", "space_group": "P2_12_12", "property": "magnetic ground state among collinear orders", "method": {"name": "r²SCAN+U (U = 1 eV on V)", "program": "dft", "known_error": "On oxides and halides with a U in our tests, it told rightly whether a magnet has a net moment or is an antiferromagnet in 158 of 184, missed measured ordered moments by 0.3 μB on average, and gave an order to 10 of 11 that really have none. Its competing phases and elements may have used any of our builds. Put on one zero, their energies agreed within 0.13 meV per atom in nine of ten, but about one magnetic run in fifty ended in another state."}, "notes": ["The moments are spins alone, and a site's is that within a sphere whose radius is about 0.4 of its atom's shortest bond.", "A label such as V1 counts that element's sites, in the structure's order.", "In our tests on oxides, the gap in r²SCAN with a U missed measured ones by 0.5 eV on average, and was about as often too wide as too narrow."], "caution": "Some of these results are doubtful; see the notes after them.", "values": {"magnetic_order": "antiferromagnetic", "kind_of_order_is_decided_in_this_method": true, "net_moment_μB_per_formula_unit": 0.0, "site_moments_μB": {"V1": [1.98, -1.98], "V2": [2.12, -2.12], "V4": [1.62, -1.62], "V3": [2.12, -2.12]}, "list_of_orders": [{"order": "the ground state's order (spins opposed in all of the V1–V1 pairs at 3.05 Å, all of the V2–V3 pairs at 3.50 Å, all of the V1–V4 pairs at 4.12 Å, none of the V3–V3 pairs at 4.77 Å and all of the V1–V4 pairs at 5.40 Å)", "energy_meV_per_magnetic_atom": -81}, {"order": "spins opposed in all of the V1–V1 pairs at 3.05 Å, all of the V2–V3 pairs at 3.50 Å, all of the V1–V4 pairs at 4.12 Å, none of the V3–V3 pairs at 4.77 Å and none of the V1–V4 pairs at 5.40 Å", "energy_meV_per_magnetic_atom": -81}, {"order": "spins opposed in all of the V1–V1 pairs at 3.05 Å, all of the V2–V3 pairs at 3.50 Å, all of the V1–V4 pairs at 4.12 Å, all of the V3–V3 pairs at 4.77 Å and all of the V1–V4 pairs at 5.40 Å", "energy_meV_per_magnetic_atom": -81}, {"order": "parallel spins", "energy_meV_per_magnetic_atom": 0}]}, "structure": {"cell": {"a": 9.474, "b": 12.498, "c": 3.005}, "sites": [["V", "2a", 0, 0, 0.0171], ["V", "2b", 0, 0.5, 0.46], ["V", "4c", 0.0012, 0.7806, 0.4871], ["V", "4c", 0.2432, 0.6119, 0.986], ["B", "4c", 0.2259, 0.3601, 0.9882], ["O", "4c", 0.114, 0.641, 0.4892], ["O", "4c", 0.115, 0.0755, 0.5171], ["O", "4c", 0.1286, 0.8598, 0.991], ["O", "4c", 0.1534, 0.4557, 0.965], ["O", "4c", 0.1536, 0.2642, 0.9901]], "relaxed_in": "r²SCAN+U (U = 1 eV on V)", "starting_structure": "a calculated one from the Materials Project"}, "ground_state": {"method": "r²SCAN+U", "program": "dft", "energy_above_hull_meV_per_atom": 0}, "notes_on_the_results": {"notes": ["By their coarse meshes of k-points, the list's energies can be several meV off.", "The crystal's relaxation began in space group Pbam with 36 atoms in the primitive cell, and didn't keep that symmetry.", "Spins are parallel out to 2.81 Å, and opposed in all of the V1–V1 pairs at 3.01 Å and in all of the V2–V2 pairs at 3.01 Å. The pairs that O bridges at over 140° are V–O–V at 4.11 Å (165°), all opposed.", "This is the lowest state found from 73 collinear starts. The list's distances and energies, per V, are from rougher runs with fewer k-points, on the structure relaxed from parallel spins. With the two compared states relaxed and with the full k-points, this state lies 100 meV per V below parallel spins. The list leaves out further states, from −81 up. In the list, the state at 0 is a metal.", "The electrons with a U may settle in several states, and this is the lowest that a search found in this cell."]}}